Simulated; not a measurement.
{"formula": "SrCoGe", "space_group": "Pnma", "property": "effective masses", "method": {"name": "r²SCAN without spin–orbit coupling or phonons, as the bare bands' conductivity masses, averaged over each edge's carriers at 300 K", "program": "The DFT code and BoltzTraP2 26.3.1", "known_error": "We have no test on magnets or on bands as narrow as its holes', whose masses depend strongly on the functional, and whose real carriers often hop as small polarons."}, "notes": ["A carrier's mass is the harmonic mean over directions.", "The distance to the next band is the least at one k-point, among the states within 0.1 eV of the edge.", "The masses are averaged over magnetic domains.", "The moments are held in their order, which a real crystal may have lost at 300 K. Another order, even of nearly the same energy, can halve or double a heavy mass.", "The remaining notes are on the crystal's structure and ground state.", "r²SCAN puts the magnetic metals Cr, Fe and Co too low in energy beside many of their compounds, so one that has been made can seem unstable, most of all where that element is among its competing phases.", "A non-collinear magnetic order, of which none was calculated, may be lower.", "r²SCAN can choose the wrong magnetic order, or give one to a crystal that really has none."], "caution": "Some of these results are doubtful; see the notes after them.", "values": {"electron_mass_mₑ": 1.6, "electron_masses_by_direction_mₑ": {"along a": 1.4, "along c": 1.5, "along b": 1.9}, "electron_density_of_states_mass_mₑ": 3.9, "effective_density_of_conduction_states_at_300_K_per_cm3": 1.9e+20, "distance_to_the_next_conduction_band_of_its_spin_eV": 0.08, "hole_mass_mₑ": 3.2, "hole_masses_by_direction_mₑ": {"along a": 2.6, "along b": 3.4, "along c": 3.7}, "hole_density_of_states_mass_mₑ": 5.4, "effective_density_of_valence_states_at_300_K_per_cm3": 3.1e+20, "distance_to_the_next_valence_band_of_its_spin_eV": 0.0}, "structure": {"cell": {"a": 7.491, "b": 4.146, "c": 9.314}, "sites": [["Sr", "4c", 0.0039, 0.25, 0.1955], ["Co", "4c", 0.098, 0.25, 0.5112], ["Ge", "4c", 0.2886, 0.25, 0.9338]], "relaxed_in": "r²SCAN", "starting_structure": "a guess, made by putting other elements into a structure that a learned potential had relaxed, and scaling its cell"}, "ground_state": {"method": "r²SCAN", "program": "dft", "energy_above_hull_meV_per_atom": 173, "magnetic_order": "antiferromagnetic"}, "notes_on_the_results": {"notes": ["HSE06 leaves no gap, so the real crystal may be a semimetal without these band edges.", "The magnetic cell is twice as large as the crystal's primitive cell. That folds the bands, so the next band can be the same one, brought from another wavevector.", "The remaining notes are on the crystal's structure and ground state.", "The crystal's relaxation moved far from the starting structure.", "Another structure of this formula, one built by analogy with a form of MgCoGe, in space group P4/nmm, lies 52 meV per atom below the crystal.", "In its magnetic order, a distortion strains the crystal by up to 0.4% and shifts atoms by up to 0.03 Å, which is averaged out in the structure that is given.", "Calculated moments can open a gap as narrow as this crystal's in one that is really a metal, as r²SCAN's do in TaSe₂, though a real gap may also be wider."]}, "run_times": {"this_property": ["r²SCAN single point with band energies, 7 runs (24 atoms, 72 k-points, spin-polarised): from 42 s (bands at 2 k-points) to 13 min (bands at 320 k-points) on 16 vCPUs (Intel Xeon), summing to 27 min.", "BoltzTraP2, band interpolation and Boltzmann transport (24 atoms, 22 bands, 706 irreducible k-points): 26 s on 4 vCPUs (AMD EPYC).", "Together these used 7.3 vCPU-hours."]}}